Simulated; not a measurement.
{"formula": "Al2S3", "space_group": "I4_1/amd", "property": "point defect", "of": {"defect": "S vacancy", "site": ["S", "16h", 0, 0.0072, 0.7496]}, "method": {"name": "r²SCAN supercell at one k-point, searched from several starting structures in PBEsol, corrected for its size, and set against HSE06's band edges", "program": "VASP 6.6.1, with our DFT code for the band edges and the permittivity, and pydefect 0.10.1 for the correction", "known_error": "Seven anion vacancies' levels were 0.6 eV from measured ones on average; formation energies were 0.5 eV off for Schottky and Frenkel pairs, nearly all in halides, and a like calculation of neutral oxygen vacancies was 0.8 eV off."}, "notes": ["The remaining notes are on the crystal's structure and ground state.", "The gap in r²SCAN is typically 20 to 30% too narrow, by our tests."], "caution": "Some of these results are doubtful; see the notes after them.", "values": {"host_band_gap_eV": 2.59, "stable_charges": null, "transition_levels": [{"charges": "+2/+1", "above_valence_band_eV": null, "below_conduction_band_eV": null}], "formation_energy_with_fermi_level_at_valence_band_top_eV": {"+2": -1.98, "+1": null}, "formation_energy_with_fermi_level_in_mid_gap_eV": 0.6, "growth_for_these_energies": {"favours_the_defect": "most", "chemical_potentials_from_elements_at_0_K_eV": {"S": -2.07}, "in_equilibrium_with": ["elemental Al"]}, "opposite_growth": {"chemical_potentials_from_elements_at_0_K_eV": {"S": 0.0}, "in_equilibrium_with": ["elemental S"], "adds_to_formation_energy_eV": 2.07}}, "structure": {"origin_choice": 2, "cell": {"a": 7.049, "c": 29.966}, "sites": [["Al", "8c", 0, 0, 0], ["Al", "8e", 0, 0.25, 0.2047], ["Al", "16h", 0, 0.0204, 0.6683], ["S", "16h", 0, 0.0072, 0.7496], ["S", "16h", 0, 0.013, 0.078], ["S", "16h", 0, 0.0192, 0.4131]], "relaxed_in": "r²SCAN", "starting_structure": "a calculated one from the Materials Project"}, "ground_state": {"method": "r²SCAN", "program": "our DFT code", "energy_above_hull_meV_per_atom": 0, "magnetic_order": "none"}, "notes_on_the_results": {"notes": ["Charges from +2 to 0 were calculated, in a supercell of 80 atoms whose images lie 10.0 Å apart. There, at one mean-value k-point, away from Γ, VASP relaxed ten defect structures with PBEsol, and then, with r²SCAN, the best at each charge that the defect held. A relaxation stops, often at its first step in the second functional, once it is predicted to gain under 4 meV more in the first or 8 meV in the second, and that gain is counted. One that runs out of steps may have up to 50 meV left. The size correction (after Kumagai and Oba) uses a static permittivity of 10.2 to 10.7 by axis. Of three sites it is on the one that is lowest at a charge of +2, by 0.08 and 1.18 eV in PBEsol. Its other charges were started only there, and on another site its levels may differ.", "Aligned by the mean electrostatic potential, HSE06's valence-band top lies 0.46 eV below r²SCAN's, and its conduction-band bottom 0.05 eV above r²SCAN's, whose gap is 2.07 eV with the supercell's settings. Unless it is said below, a deep level stays put while those edges move, so its depth changes by that edge's shift.", "The level (+2/+1) isn't settled: at a charge of +1, the search for a trapped electron found only one that has at most a quarter of its orbital on any one atom, and whose depth this method can't give. Such a carrier can still be a small polaron that one atom shares with its neighbours. By r²SCAN or r²SCAN+rVV10, with the self-interaction taken out, most that we examined had over two thirds of their orbital on seven atoms. Whatever that state's energy, the charges +2 and 0 cross 1.90 eV above the valence-band top and 0.69 eV below the conduction-band bottom.", "At a charge of +2, one Al atom nearby moves 2.1 Å away from the site, and then has 6 S at 2.42 to 2.48 Å. At a charge of 0, its 4 nearest Al (at first 2.27 to 2.46 Å away) move by up to 0.1 Å outwards and 0.5 Å inwards.", "No run was made at a negative charge, since the search stops where PBEsol shows no level of the defect's own for more electrons, so such a state isn't ruled out.", "These further numbers aren't settled. A state at a charge of +1 isn't counted, since a carrier might trap itself more deeply. If it is counted, then by r²SCAN's own states, at +2, +1 and 0, the metastable (+2/+1) lies 0.37 eV below the conduction-band bottom. A carrier in a wide orbital is counted from its band edge there, and moves with it from r²SCAN to HSE06. The energy of an electron in a wide orbital depends on the cell. At its one k-point, the perfect crystal's lowest empty level lies 0.42 eV above the conduction-band bottom. At a charge of +1 the search for a trapped electron found one that is bound by 0.59 eV, but only 25% of it lies on its leading atom. The distortion that traps the electron costs 0.42 eV, so that its light would peak at 1.58 eV.", "Whether a charge more negative than +1 is stable isn't known, since that turns on an energy that this method can't give.", "These numbers aren't settled, and are only for information. The charges that came out stable are +2 and 0. With the Fermi level at the valence-band top, the formation energy came out at 0.41 eV or less at a charge of +1 and 1.81 eV at 0. A bound isn't a run's energy, but that of the next charge with a weakly bound carrier added. Counted from the valence-band top, the runs put the level (+2/0) at 1.90 eV.", "With the Fermi level less than 0.99 eV above the valence-band top its energy is below zero, so it would form until it had pushed the Fermi level back.", "Only the nearest neighbours are listed, so longer bonds may be left out. HSE06 often makes so wide a gap too narrow, by a few tenths of an eV or, in the widest, by over 2 eV, so levels may lie further from one edge or both than is given, and one just inside the true gap may be missed. The edges' error also passes into the formation energies of charged states, and of those with a shallow or localised carrier."]}, "run_times": {"this_property": ["Our DFT code, r²SCAN single point (40 atoms, 25 k-points): 17 s on 4 vCPUs (AMD EPYC).", "Our DFT code, HSE06 single point with band energies (40 atoms, 25 k-points, bands at 1 k-point): 2.5 min on 32 vCPUs (AMD EPYC).", "Our DFT code, r²SCAN single point with band energies (40 atoms, 25 k-points, bands at 4 k-points): 9 s on 16 vCPUs (AMD EPYC).", "Our DFT code, r²SCAN DFPT Γ-point phonons, permittivity and Born charges with their ground state (40 atoms, 25 k-points, further k-points of its own for the field's response): 2.0 min on 16 vCPUs (AMD EPYC).", "pydefect, finite-size charge corrections, 12 runs: 2 to 5 s each on 4 vCPUs, summing to 32 s.", "Its runs, timed or not, include those on the perfect crystal, and any on an element, but not those behind its hull of competing phases."]}}